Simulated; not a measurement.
{"material": "Pm-3m CuAu₃(100) on Pm-3m Sc₃InN(100)", "family": "joints between two conductors", "design": {"substrate": "Sc3InN", "film": "CuAu3", "fit": 1}, "method": "One abrupt interface between two stoichiometric slabs in vacuum, at 0 K, with the film strained to the substrate. Indices are on the axes of each space group's standard setting. Each crystal was relaxed beforehand in r²SCAN+rVV10 in VASP. The learned potential PET-MAD ranked its faces and endings, and with D3 chose the arrangement, and but for magnetic metals and some other magnets set the film's thinning and inner displacements and each slab's far face, which DFT holds as they are. r²SCAN+rVV10 in our DFT code (PAW, 480 eV, dipole correction) relaxed up to 6 Å on each side of the interface, and the same atoms of each slab alone, for up to three pairs of endings. The values are those of the pair with the highest work of separation less the cost of its two cuts, which is the potential's less what the bare slabs gain in DFT.", "check_against_measurements": {"summary": "The works were compared with published values for 30 pairs. The 6 pairs of solid elements, whose values rest on estimated surface energies, were 0.27 J/m² off (root mean square), but the 24 of a metal on a carbide, nitride or boride, mostly measured as liquid drops and then raised by 28% (the median by which the solid metals' calculated surface energies exceed their liquids' measured surface tensions), were 1.3 J/m² too high on average, and their differences hardly beat predicting none (1.15 against 1.26 J/m²). The work functions of 41 faces, nearly all of elements, were 0.31 eV off, and 0.11 eV too low on average. Works between other compounds, and the distance, are unchecked. About a fifth of the library was added after this comparison: most of its magnets, ordered alloys and semimetals, every crystal of over 24 atoms, and those with Pr, Nd or a noble gas.", "properties": {"work of separation": {"bar": "missed, with an error in a change of 1.18 J/m², against a bar of 0.45 and 1.44 for predicting no change", "least_change_taken_as_resolved": "1.45 J/m²"}, "contact potential": {"bar": "missed, with an error in a change of 0.41 eV, against a bar of 0.30 and 0.82 for predicting no change", "least_change_taken_as_resolved": "0.45 eV"}}}, "warnings": ["Nothing tests how far the two crystals would react in time, or whether this interface could be grown. Other faces, endings or oxygen contents can give very different values."], "caution": "Some of these results are doubtful; see the notes after them.", "substrate": {"formula": "Sc3InN", "space_group": "Pm-3m", "lattice_lengths_A": [4.453, 4.453, 4.453], "face": "(100)", "cells_in_the_ending": 1, "outer_planes_before_relaxing": "Sc₂N, ScIn at 2.2 Å", "on_the_relaxed_bare_face": "each element's outermost atom lies at a depth of 0.0 Å for Sc, 0.1 Å for N and 2.3 Å for In", "bare_work_function_eV": 3.38}, "film": {"formula": "CuAu3", "space_group": "Pm-3m", "lattice_lengths_A": [3.999, 3.999, 3.999], "face": "(100)", "cells_in_the_ending": 1, "outer_planes_before_relaxing": "CuAu, Au₂ at 2.0 Å", "on_the_relaxed_bare_face": "each element's outermost atom lies at a depth of 0.0 Å for Au and 0.2 Å for Cu", "note": "The lattice lengths are the unstrained crystal's, and the bare levels the strained film's.", "bare_work_function_eV": 4.94}, "fit": "5 cells of CuAu₃(100) on 4 of Sc₃InN(100), with [02-1] along [010], in 79.3 Å² and 120 atoms; the film is strained by −0.4% and −0.4% in the plane and +0.8% along its normal", "values": {"work_of_separation_J_per_m2": 3.12, "shortest_distance_across_A": 2.04, "contact_potential_eV": 1.57}, "standard_errors": {}, "definitions": {"work_of_separation_J_per_m2": "The energy to part the interface into two relaxed slabs, with the film still strained.", "shortest_distance_across_A": "The shortest distance between an atom of the substrate and one of the film.", "contact_potential_eV": "The film's work function less the substrate's, on the bare faces that join."}, "search": ["the learned potential PET-MAD, with D3's dispersion, relaxed 32 placings of 4 pairs of endings, and has a work of separation of 3.24 J/m² for this one", "Sc₃InN ends, before relaxing and in one cell of its face, in Sc₂N, ScIn at 2.2 Å", "CuAu₃ ends, before relaxing and in one cell of its face, in CuAu, Au₂ at 2.0 Å"], "other_endings": ["in the same DFT with CuAu₃ ending in Au₂, CuAu at 2.0 Å, which ranks 0.29 J/m² behind: contact potential +1.67 eV and work of separation 2.83 J/m², with a bare work function of 5.05 eV for CuAu₃ and Au–N nearest across (its joined cell's furthest atom, of Sc, moved 0.47 Å)", "in the same DFT with Sc₃InN ending in ScIn, Sc₂N at 2.2 Å, which ranks 0.58 J/m² behind: contact potential +1.33 eV and work of separation 2.53 J/m², with a bare work function of 3.61 eV for Sc₃InN and Au–Sc nearest across (its joined cell's furthest atom, of Au, moved 0.75 Å)"], "bonding": "shortest distance across 2.04 Å (Cu–N, the film's atom first); contacts within 1.17 times their covalent radii and 0.7 Å of both atoms' shortest: Cu–N 1.3 per nm² at 2.04 Å, Au–Sc 22.7 per nm² at 2.71–3.44 Å, Cu–Sc 8.8 per nm² at 2.72–2.91 Å", "structure": {"cell_A": [[8.906, 0.0, 0.0], [0.0, 8.906, 0.0], [0.0, 0.0, 38.4]], "symbols": "Sc In Sc Sc N Sc In Sc Sc N Sc In Sc Sc N Sc In Sc Sc N Sc In Sc Sc N Sc In Sc Sc N Sc In Sc Sc N Sc In Sc Sc N Sc In Sc Sc N Sc In Sc Sc N Sc In Sc Sc N Sc In Sc Sc N Au Au Cu Au Au Au Cu Au Au Au Cu Au Au Au Cu Au Au Au Cu Au Au Au Cu Au Au Au Cu Au Au Au Cu Au Au Au Cu Au Au Au Cu Au Au Au Cu Au Au Au Cu Au Au Au Cu Au Au Au Cu Au Au Au Cu Au", "substrate_atoms": 60, "positions_from_the_learned_potential_A": [[2.23, 2.23, 7.38], [8.9, 8.9, 7.47], [0.0, 2.22, 9.55], [2.23, 8.9, 9.55], [2.23, 2.22, 9.56], [2.23, 2.23, 11.77], [0.0, 8.9, 11.81], [0.0, 2.23, 13.99], [2.23, 0.0, 13.99], [2.23, 2.23, 13.99], [2.19, 2.24, 16.26], [8.9, 8.9, 16.22], [0.01, 2.23, 18.75], [2.2, 8.89, 18.69], [2.17, 2.21, 18.32], [2.23, 6.68, 7.38], [8.9, 4.45, 7.47], [0.0, 6.68, 9.55], [2.23, 4.45, 9.55], [2.23, 6.68, 9.56], [2.23, 6.68, 11.77], [0.0, 4.45, 11.81], [0.0, 6.68, 13.99], [2.23, 4.45, 13.99], [2.23, 6.68, 13.99], [2.21, 6.68, 16.22], [0.0, 4.45, 16.24], [0.02, 6.67, 18.62], [2.21, 4.51, 18.74], [2.25, 6.69, 18.26], [6.68, 2.23, 7.38], [4.45, 8.9, 7.47], [4.45, 2.22, 9.55], [6.68, 8.9, 9.55], [6.68, 2.22, 9.56], [6.68, 2.23, 11.77], [4.45, 8.9, 11.81], [4.45, 2.23, 13.99], [6.68, 0.0, 13.99], [6.68, 2.23, 13.99], [6.72, 2.24, 16.23], [4.46, 0.0, 16.21], [4.44, 2.24, 18.53], [6.69, 0.07, 18.6], [6.69, 2.22, 18.28], [6.68, 6.68, 7.38], [4.45, 4.45, 7.47], [4.45, 6.68, 9.55], [6.68, 4.45, 9.55], [6.68, 6.68, 9.56], [6.68, 6.68, 11.77], [4.45, 4.45, 11.81], [4.45, 6.68, 13.99], [6.68, 4.45, 13.99], [6.68, 6.68, 13.99], [6.7, 6.67, 16.27], [4.45, 4.45, 16.22], [4.43, 6.68, 18.51], [6.73, 4.38, 18.67], [6.71, 6.67, 18.4], [8.35, 5.32, 31.02], [5.68, 6.21, 31.02], [7.45, 7.11, 29.07], [6.56, 4.43, 29.03], [8.34, 5.32, 27.03], [5.67, 6.21, 27.03], [7.46, 7.06, 25.04], [6.68, 4.4, 24.96], [8.34, 5.05, 22.8], [5.87, 6.27, 22.91], [6.46, 6.74, 20.45], [4.57, 4.45, 20.32], [1.22, 1.76, 31.02], [7.46, 2.65, 31.02], [0.33, 3.54, 29.07], [8.34, 0.87, 29.03], [1.22, 1.76, 27.03], [7.45, 2.65, 27.03], [0.3, 3.48, 24.99], [8.09, 0.92, 24.88], [1.13, 1.73, 23.14], [7.93, 2.48, 21.57], [8.87, 4.44, 20.31], [8.8, 8.85, 20.38], [4.78, 3.54, 31.02], [2.11, 4.43, 31.02], [3.89, 5.32, 29.07], [3.0, 2.65, 29.03], [4.78, 3.54, 27.03], [2.11, 4.43, 27.03], [3.96, 5.31, 25.07], [2.99, 2.68, 25.01], [4.87, 3.68, 23.08], [2.16, 4.41, 22.93], [3.94, 6.67, 21.24], [2.69, 2.44, 20.96], [6.57, 8.88, 31.02], [3.89, 0.87, 31.02], [5.67, 1.76, 29.07], [4.78, 7.99, 29.03], [6.56, 8.89, 27.03], [3.89, 0.87, 27.03], [5.65, 1.86, 25.03], [5.01, 8.07, 24.98], [6.62, 8.9, 22.25], [4.08, 0.94, 23.08], [5.5, 2.16, 21.15], [4.5, 0.01, 20.23], [3.0, 7.1, 31.02], [0.33, 7.99, 31.02], [2.11, 8.89, 29.07], [1.22, 6.21, 29.03], [3.0, 7.11, 27.03], [0.33, 8.0, 27.03], [2.03, 0.06, 25.1], [1.09, 6.08, 25.02], [2.99, 7.16, 23.47], [0.15, 7.92, 23.13], [2.22, 8.8, 21.57], [1.36, 6.37, 21.1]], "relaxed_positions_A": [[2.23, 2.23, 7.38], [8.9, 8.9, 7.47], [0.0, 2.22, 9.55], [2.23, 8.9, 9.55], [2.23, 2.22, 9.56], [2.23, 2.23, 11.77], [0.0, 8.9, 11.81], [0.0, 2.23, 13.99], [2.23, 0.0, 13.99], [2.23, 2.23, 13.99], [2.2, 2.24, 16.25], [8.91, 8.91, 16.21], [-0.0, 2.23, 18.71], [2.2, 8.89, 18.67], [2.16, 2.23, 18.33], [2.23, 6.68, 7.38], [8.9, 4.45, 7.47], [0.0, 6.68, 9.55], [2.23, 4.45, 9.55], [2.23, 6.68, 9.56], [2.23, 6.68, 11.77], [0.0, 4.45, 11.81], [0.0, 6.68, 13.99], [2.23, 4.45, 13.99], [2.23, 6.68, 13.99], [2.21, 6.68, 16.21], [0.0, 4.45, 16.23], [0.03, 6.67, 18.61], [2.22, 4.49, 18.72], [2.26, 6.69, 18.27], [6.68, 2.23, 7.38], [4.45, 8.9, 7.47], [4.45, 2.22, 9.55], [6.68, 8.9, 9.55], [6.68, 2.22, 9.56], [6.68, 2.23, 11.77], [4.45, 8.9, 11.81], [4.45, 2.23, 13.99], [6.68, 0.0, 13.99], [6.68, 2.23, 13.99], [6.7, 2.23, 16.22], [4.46, 0.0, 16.2], [4.44, 2.24, 18.53], [6.7, 0.05, 18.59], [6.67, 2.22, 18.29], [6.68, 6.68, 7.38], [4.45, 4.45, 7.47], [4.45, 6.68, 9.55], [6.68, 4.45, 9.55], [6.68, 6.68, 9.56], [6.68, 6.68, 11.77], [4.45, 4.45, 11.81], [4.45, 6.68, 13.99], [6.68, 4.45, 13.99], [6.68, 6.68, 13.99], [6.7, 6.67, 16.27], [4.46, 4.45, 16.21], [4.43, 6.68, 18.49], [6.72, 4.39, 18.64], [6.73, 6.67, 18.42], [8.33, 5.3, 31.05], [5.66, 6.19, 31.05], [7.44, 7.09, 29.09], [6.55, 4.41, 29.05], [8.33, 5.31, 27.05], [5.66, 6.2, 27.05], [7.46, 7.04, 25.05], [6.68, 4.4, 24.97], [8.29, 5.05, 22.77], [5.87, 6.32, 22.93], [6.43, 6.69, 20.43], [4.58, 4.48, 20.31], [1.21, 1.74, 31.05], [7.44, 2.63, 31.05], [0.32, 3.53, 29.09], [8.33, 0.85, 29.05], [1.2, 1.75, 27.05], [7.44, 2.64, 27.05], [0.29, 3.44, 24.97], [8.04, 0.9, 24.86], [1.11, 1.7, 23.11], [7.95, 2.48, 21.49], [8.88, 4.46, 20.3], [8.84, 8.85, 20.36], [4.77, 3.52, 31.05], [2.1, 4.41, 31.05], [3.88, 5.31, 29.09], [2.99, 2.63, 29.05], [4.77, 3.53, 27.05], [2.1, 4.42, 27.05], [3.95, 5.3, 25.1], [2.96, 2.67, 25.02], [4.83, 3.73, 23.1], [2.1, 4.39, 22.93], [3.96, 6.7, 21.23], [2.78, 2.43, 21.01], [6.55, 8.86, 31.05], [3.88, 0.85, 31.05], [5.66, 1.75, 29.09], [4.77, 7.98, 29.05], [6.55, 8.87, 27.05], [3.88, 0.85, 27.05], [5.62, 1.89, 25.05], [5.02, 8.07, 24.98], [6.64, 8.91, 22.17], [4.1, 0.94, 23.1], [5.49, 2.19, 21.18], [4.5, 0.02, 20.21], [2.99, 7.08, 31.05], [0.32, 7.97, 31.05], [2.1, 8.87, 29.09], [1.21, 6.2, 29.05], [2.99, 7.09, 27.05], [0.31, 7.98, 27.05], [1.99, 0.06, 25.11], [1.08, 6.04, 25.03], [2.98, 7.14, 23.47], [0.15, 7.89, 23.12], [2.25, 8.78, 21.58], [1.4, 6.37, 21.1]], "largest_force_eV_per_A": 0.02}, "notes_on_the_results": {"warnings": ["The joined cell has rearranged, moving an atom of Au in CuAu₃ by 2.1 Å, and another search could end elsewhere.", "The crystals have begun to react or mix, and the values include that. These atoms have lost at least half of their shortest bonds to their own crystal, and are bonded to the other: 1 Au of CuAu₃ (from Au to Sc).", "In the joined cell, through much of the slab of CuAu₃, some distances between neighbours have changed by about 0.3 Å beyond any strain, so it may no longer have the structure that is named."]}, "run_times": ["structure search with the learned potential PET-MAD and D3 (120 atoms): 192 s on 16 vCPUs (Intel Xeon).", "r²SCAN+rVV10 relaxation of a slab in our DFT code, 7 runs (60 to 120 atoms): 34 to 440 s each on 16 vCPUs (AMD EPYC, Intel Xeon).", "r²SCAN+rVV10 single point of a slab in our DFT code, 7 runs (60 to 120 atoms): 50 to 419 s each on 16 vCPUs (AMD EPYC, Intel Xeon)."]}